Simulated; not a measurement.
{"material": "HfO2 with Sc on 6.25% of the cation sites and compensating vacancies on 1.56% of the O sites, as a (111) film at 0% biaxial strain", "wanted": "its permittivity, stiffness and piezoelectric constants", "series": ["Fluorite oxides with 2 Sc on cation sites and 1 anion vacancy, in a cell of 32 formula units, as a (111) film at 0% strain: the host changes", "HfO2 with 2 X on cation sites and 1 anion vacancy, in a cell of 32 formula units, as a (111) film at 0% strain: the element X changes", "HfO2 with 2n Sc on cation sites and n anion vacancies, in a cell of 32 formula units, as a (111) film at 0% strain: the number n changes", "HfO2 with 2 Sc on cation sites and 1 anion vacancy, in a cell of 32 formula units, as a (111) film: the strain changes"], "method": "Plane-wave PAW DFT in our DFT code, at 0 K, in a neutral periodic cell of 32 formula units, Hf30Sc2O63, with a smooth cutoff centred at 570 eV (510 in HSE06). Structures were searched with the learned potential PET-MAD, and relaxed on the forces of r²SCAN+rVV10. The cations are in one fixed quasi-random arrangement. Vacancies and guest anions are on the lowest sites that a search of each stress-free phase found. The search for the tetragonal phase leans against forms in which Hf and Zr lose their eighth bond, so such a form can lie lower. The film is a bulk cell with no surfaces, whose plane is held at this strain from the same composition's stress-free polar phase (positive is tensile). It can stretch and shear out of that plane. The other phases are clamped to that plane, each in the lowest of the orientations that fit it best. One that wasn't found may last in an orientation that fits less well. Values in r²SCAN, PBEsol and LDA are each relaxed again in that functional, on its own lattice. Gaps are between the last filled and the first empty level on four k-points that include Γ, after a search for lower electronic states, and HSE06's are on the r²SCAN+rVV10 structures. Optical permittivities and Born charges are by perturbation theory, on k-points that our DFT code refines. The ions' harmonic response, the stiffness and the Berry phases are by finite differences on the k-point (¼, ¼, ¼).", "definitions": "Permittivities are relative and at fixed strain, stiffnesses are at fixed field, and piezoelectric constants are the proper ones. All are those of one domain, with no part from moving walls, hopping defects or a change of phase. Axes 1, 2 and 3 are x, y and z, which lie along or near each cell's a, b and c. In the polar phase a is the long axis, and c points along the polarisation as counted from the fluorite structure. The tetragonal phase has a cell like the fluorite's, and its fourfold axis is that of its largest shift, which is usually a. d33f is along the normal of the film, with the plane across it clamped. A mean is a third of the trace. Stiffnesses are the slopes of the stress in the strained state, and C13 is that of σ3. The effective polar frequency is that at which one vibration with all the Born charges' strength would give the ions' part of the permittivity. The shifts are means along axis 3, for a field or a strain along it, and linearity is tested only there. Coordinations are Hoppe's effective ones.", "known_errors": ["Mean errors of r²SCAN+rVV10 against measurements at room temperature, with marks that were set beforehand: monoclinic and polar fluorites' static permittivity, 17% on 4 values (mark 25%); bulk yttria-stabilised zirconia's static permittivity, 21% on 4 values (mark 20%) and 44% on 1 change with doping, which misses; doped tetragonal and cubic films' static permittivity, 41% on 6 values (mark 25%), which misses; yttria-stabilised zirconia's optical permittivity, 9% on 1 value (mark 10%).", "For HfO2 and its alloys alone, the sizes were off by these amounts: static permittivity −31 to +145% (8 values).", "For ZrO2 and its alloys alone, the sizes were off by these amounts: static permittivity −11 to +27% (6 values); optical permittivity +9% (1 value).", "Laboratories differ by up to about half on these permittivities. Stiffnesses, piezoelectric constants, strained films and uncompensated vacancies weren't checked against measurements.", "Against denser k-meshes, in one or two doped cells, the semilocal permittivities, stiffnesses and e33 moved by 0.2% at most, and the shears' e by under 2%, but the one k-point splits tetragonal HfO2's two equal principal values by up to 6%.", "In 16 polar cells VASP, along our DFT code's patterns of shifts, differed on average by 2.9% in the ions' part of ε33, 3.7% in e33 and 0.6% in C33.", "In 3 doped hafnias, the standard deviation between two or three quasi-random arrangements was 0 to 2% in the monoclinic phase's mean static permittivity, 1 to 5% in the polar one's, 18 to 39% in the tetragonal one's and 7 to 43% in e33.", "In 5 doped zirconias, the standard deviation between two or three quasi-random arrangements was 0 to 1% in the monoclinic phase's mean static permittivity, 1 to 10% in the polar one's, 2 to 7% in the tetragonal one's and 3 to 32% in e33."], "doubts": ["Some of these results are doubtful; see the notes after them."], "phases": {"polar orthorhombic (Pca2₁)": {"mean_static_permittivity": {"r²SCAN+rVV10": 20.8, "r²SCAN": 21.4, "PBEsol": 22.1, "LDA": 21.0}, "static_permittivity_normal_to_the_film": {"r²SCAN+rVV10": 20.6, "r²SCAN": 21.2, "PBEsol": 21.9, "LDA": 20.8}, "static_permittivity_11_22_33": {"r²SCAN+rVV10": [18.5, 22.1, 21.8], "r²SCAN": [19.0, 22.9, 22.4], "PBEsol": [19.8, 23.9, 22.8], "LDA": [18.8, 22.7, 21.5]}, "mean_optical_permittivity": {"r²SCAN+rVV10": 4.7, "r²SCAN": 4.67, "PBEsol": 5.1, "LDA": 5.12}, "e33_C_per_m2": {"r²SCAN+rVV10": -1.18, "r²SCAN": -1.07, "PBEsol": -1.13, "LDA": -1.26}, "e31_C_per_m2": {"r²SCAN+rVV10": -1.35, "r²SCAN": -1.6, "PBEsol": -1.34, "LDA": -1.06}, "e32_C_per_m2": {"r²SCAN+rVV10": -1.33, "r²SCAN": -1.34, "PBEsol": -1.3, "LDA": -1.26}, "e15_C_per_m2": {"r²SCAN+rVV10": -0.19, "r²SCAN": -0.25, "PBEsol": -0.19, "LDA": -0.12}, "e24_C_per_m2": {"r²SCAN+rVV10": 0.62, "r²SCAN": 0.61, "PBEsol": 0.66, "LDA": 0.7}, "d33f_pm_per_V": {"r²SCAN+rVV10": -1.35, "r²SCAN": -1.47, "PBEsol": -1.29, "LDA": -1.05}, "C11_C22_C33_GPa": {"r²SCAN+rVV10": [397, 405, 406], "r²SCAN": [377, 403, 407], "PBEsol": [379, 386, 388], "LDA": [415, 406, 404]}, "C23_C13_C12_GPa": {"r²SCAN+rVV10": [134, 119, 156], "r²SCAN": [132, 110, 146], "PBEsol": [130, 117, 150], "LDA": [140, 134, 169]}, "C44_C55_C66_GPa": {"r²SCAN+rVV10": [91, 91, 129], "r²SCAN": [90, 86, 125], "PBEsol": [85, 85, 122], "LDA": [89, 93, 131]}, "gap_eV": {"r²SCAN+rVV10": 3.9, "r²SCAN": 3.99, "PBEsol": 3.52, "LDA": 3.46, "HSE06": 5.06}, "lattice_constants_A": {"r²SCAN+rVV10": [5.221, 5.015, 5.063], "r²SCAN": [5.236, 5.026, 5.078], "PBEsol": [5.218, 5.014, 5.061], "LDA": [5.171, 4.973, 5.017]}, "what_explains_them_in_r²SCAN+rVV10": {"volume_per_cation_site_A3": 33.14, "density_g_per_cm3": 10.103, "by_element": {"Sc": {"coordination": 6.2, "bond_A": 2.136, "bader_charge_e": 2.12, "mean_born_charge_e": 3.9, "shift_against_O_pm_per_MV_per_cm": 0.89, "shift_against_O_pm_per_percent_of_strain": -1.24}, "Hf": {"coordination": 6.7, "bond_A": 2.128, "bader_charge_e": 2.73, "mean_born_charge_e": 5.17, "shift_against_O_pm_per_MV_per_cm": 0.69, "shift_against_O_pm_per_percent_of_strain": -0.9}, "O": {"coordination": 3.4, "bond_A": 2.128, "bader_charge_e": -1.37, "mean_born_charge_e": -2.59}}, "mean_stress_in_the_plane_GPa": 0.1, "anions'_mean_polar_shift_A": 0.273, "vacancies'_and_guest_anions'_sites": [{"what": "anion vacancy", "bonded_sites": ["Hf", "Hf", "Sc"], "nearest_dopant_A": 2.0}], "effective_polar_frequency_per_cm": 311, "ions'_part_of_the_permittivity_33": {"linear": 17.1, "between fields of ±1 MV/cm": 17.1}, "with_the_ions_clamped": {"e33_C_per_m2": 0.59, "C33_GPa": 448}, "ions'_part_of_e33_C_per_m2": {"linear": -1.77, "between strains of ±0.5%": -1.78}}}, "tetragonal (P4₂/nmc)": {"orientation": "It has its fourfold axis at about 55° to the film's normal.", "mean_static_permittivity": {"r²SCAN+rVV10": 29.1, "r²SCAN": 32.0, "PBEsol": 29.7, "LDA": 27.5}, "static_permittivity_normal_to_the_film": {"r²SCAN+rVV10": 26.9, "r²SCAN": 28.1, "PBEsol": 27.3, "LDA": 25.7}, "static_permittivity's_principal_values": {"r²SCAN+rVV10": [20.3, 28.3, 38.8], "r²SCAN": [20.6, 29.2, 46.1], "PBEsol": [22.1, 28.6, 38.4], "LDA": [21.4, 26.5, 34.7]}, "mean_optical_permittivity": {"r²SCAN+rVV10": 4.7, "r²SCAN": 4.68, "PBEsol": 5.1, "LDA": 5.12}, "gap_eV": {"r²SCAN+rVV10": 4.65, "r²SCAN": 4.68, "PBEsol": 4.15, "LDA": 4.12, "HSE06": 5.86}, "lattice_constants_A": {"r²SCAN+rVV10": [5.139, 5.11, 5.067], "r²SCAN": [5.16, 5.12, 5.077], "PBEsol": [5.131, 5.113, 5.066], "LDA": [5.077, 5.073, 5.027]}, "share_of_Hf_and_Zr_with_eight_bonds_of_those_that_vacancies_allow": {"r²SCAN+rVV10": 0.3, "r²SCAN": 0.3, "PBEsol": 0.3, "LDA": 0.3}, "what_explains_them_in_r²SCAN+rVV10": {"angles_deg": [88.9, 90.8, 90.0], "volume_per_cation_site_A3": 33.25, "density_g_per_cm3": 10.07, "by_element": {"Sc": {"coordination": 5.9, "bond_A": 2.13, "bader_charge_e": 2.12, "mean_born_charge_e": 3.87, "shift_against_O_pm_per_MV_per_cm": 0.42}, "Hf": {"coordination": 6.6, "bond_A": 2.134, "bader_charge_e": 2.73, "mean_born_charge_e": 5.19, "shift_against_O_pm_per_MV_per_cm": 1.31}, "O": {"coordination": 3.4, "bond_A": 2.136, "bader_charge_e": -1.37, "mean_born_charge_e": -2.59}}, "mean_stress_in_the_plane_GPa": 1.8, "anions'_mean_tetragonal_shift_along_a_b_c_A": [0.26, 0.05, 0.02], "vacancies'_and_guest_anions'_sites": [{"what": "anion vacancy", "bonded_sites": ["Hf", "Hf", "Hf", "Sc"], "nearest_dopant_A": 2.0}], "effective_polar_frequency_per_cm": 251, "ions'_part_of_the_permittivity_33": {"linear": 30.8, "between fields of ±1 MV/cm": 31.3}}}, "monoclinic (P2₁/c)": {"orientation": "It has its long axis (when stress-free) at about 55° to the film's normal, its twofold axis at about 55° to the film's normal and the normal within its acute angle.", "mean_static_permittivity": {"r²SCAN+rVV10": 24.1, "r²SCAN": 24.6, "PBEsol": 24.4, "LDA": 22.9}, "static_permittivity_normal_to_the_film": {"r²SCAN+rVV10": 20.9, "r²SCAN": 21.1, "PBEsol": 21.5, "LDA": 20.6}, "static_permittivity's_principal_values": {"r²SCAN+rVV10": [15.4, 21.9, 35.1], "r²SCAN": [15.6, 22.6, 35.6], "PBEsol": [16.3, 22.6, 34.2], "LDA": [15.7, 21.3, 31.7]}, "mean_optical_permittivity": {"r²SCAN+rVV10": 4.53, "r²SCAN": 4.51, "PBEsol": 4.91, "LDA": 4.94}, "gap_eV": {"r²SCAN+rVV10": 4.2, "r²SCAN": 4.27, "PBEsol": 3.8, "LDA": 3.75, "HSE06": 5.37}, "lattice_constants_A": {"r²SCAN+rVV10": [5.049, 5.16, 5.374], "r²SCAN": [5.059, 5.173, 5.396], "PBEsol": [5.05, 5.159, 5.374], "LDA": [5.01, 5.118, 5.318]}, "what_explains_them_in_r²SCAN+rVV10": {"angles_deg": [85.1, 88.4, 90.4], "volume_per_cation_site_A3": 34.86, "density_g_per_cm3": 9.605, "by_element": {"Sc": {"coordination": 5.5, "bond_A": 2.102, "bader_charge_e": 2.12, "mean_born_charge_e": 3.92, "shift_against_O_pm_per_MV_per_cm": 0.64}, "Hf": {"coordination": 6.2, "bond_A": 2.113, "bader_charge_e": 2.73, "mean_born_charge_e": 5.17, "shift_against_O_pm_per_MV_per_cm": 0.51}, "O": {"coordination": 3.2, "bond_A": 2.116, "bader_charge_e": -1.37, "mean_born_charge_e": -2.58}}, "mean_stress_in_the_plane_GPa": 3.1, "vacancies'_and_guest_anions'_sites": [{"what": "anion vacancy", "bonded_sites": ["Hf", "Hf", "Sc"], "nearest_dopant_A": 2.1}], "effective_polar_frequency_per_cm": 278, "ions'_part_of_the_permittivity_33": {"linear": 12.7, "between fields of ±1 MV/cm": 12.7}}}}, "r²SCAN+rVV10_structure_of_the_polar_phase": {"cell_A": [[10.442, -0.007, 0.016], [-0.007, 10.03, 0.016], [-0.007, -0.007, 10.127]], "fractional_positions": {"Sc": "0.9845 0.9949 0.9977; 0.7761 0.4711 0.7395", "Hf": "0.9831 0.9904 0.5028; 0.0142 0.7575 0.7540; 0.0175 0.7602 0.2501; 0.9809 0.4914 0.9978; 0.9835 0.4916 0.4985; 0.0174 0.2561 0.7516; 0.0171 0.2583 0.2477; 0.7674 0.9881 0.7503; 0.7694 0.9950 0.2527; 0.7422 0.7684 0.0178; 0.7346 0.7575 0.5002; 0.7666 0.4916 0.2513; 0.7355 0.2579 0.0010; 0.7340 0.2566 0.4983; 0.4840 0.9917 0.9965; 0.4830 0.9948 0.4969; 0.4988 0.7653 0.7405; 0.5149 0.7594 0.2495; 0.4870 0.4911 0.0019; 0.4861 0.4891 0.5026; 0.5184 0.2596 0.7514; 0.5159 0.2595 0.2494; 0.2603 0.9936 0.7502; 0.2656 0.9913 0.2480; 0.2313 0.7595 0.0008; 0.2304 0.7582 0.4990; 0.2676 0.4896 0.7511; 0.2670 0.4915 0.2503; 0.2325 0.2598 0.0025; 0.2331 0.2590 0.4994", "O": "0.8617 0.8505 0.8767; 0.8809 0.8511 0.6270; 0.8681 0.8554 0.3777; 0.8819 0.8558 0.1310; 0.9171 0.5940 0.8231; 0.8173 0.5875 0.5653; 0.9345 0.5898 0.3183; 0.8148 0.5907 0.0703; 0.8730 0.3456 0.8751; 0.8854 0.3495 0.6224; 0.8665 0.3550 0.3740; 0.8831 0.3580 0.1250; 0.9340 0.0847 0.8104; 0.8132 0.0853 0.5682; 0.9344 0.0915 0.3237; 0.8166 0.0920 0.0740; 0.6177 0.8622 0.8736; 0.6286 0.8943 0.6258; 0.6161 0.8938 0.3756; 0.6329 0.9012 0.1264; 0.5737 0.6544 0.5840; 0.6837 0.6619 0.3196; 0.5723 0.6602 0.0688; 0.6215 0.3979 0.8745; 0.6332 0.3887 0.6232; 0.6172 0.3959 0.3748; 0.6336 0.3941 0.1259; 0.6805 0.1525 0.8249; 0.5654 0.1597 0.5695; 0.6822 0.1613 0.3196; 0.5643 0.1614 0.0678; 0.3614 0.8565 0.8718; 0.3771 0.8586 0.6203; 0.3656 0.8547 0.3725; 0.3858 0.8555 0.1215; 0.4442 0.5918 0.8220; 0.3217 0.5945 0.5751; 0.4349 0.5912 0.3236; 0.3193 0.5914 0.0711; 0.3699 0.3555 0.8757; 0.3839 0.3553 0.6260; 0.3680 0.3562 0.3763; 0.3826 0.3553 0.1261; 0.4362 0.0846 0.8150; 0.3146 0.0903 0.5682; 0.4342 0.0899 0.3181; 0.3186 0.0884 0.0662; 0.1156 0.8929 0.8748; 0.1302 0.8941 0.6255; 0.1166 0.8960 0.3762; 0.1362 0.8913 0.1277; 0.1820 0.6569 0.8203; 0.0668 0.6590 0.5717; 0.1833 0.6593 0.3213; 0.0648 0.6601 0.0688; 0.1185 0.3971 0.8751; 0.1350 0.3958 0.6256; 0.1173 0.3945 0.3744; 0.1334 0.3981 0.1252; 0.1855 0.1628 0.8207; 0.0669 0.1600 0.5692; 0.1855 0.1614 0.3177; 0.0687 0.1626 0.0704"}}, "notes_on_the_results": {"doubts": ["In every method the tetragonal cell has distorted with the cell's own period, and only 30% of the Hf and Zr that could have eight bonds keep them. That can halve its permittivity.", "In r²SCAN+rVV10, PBEsol and LDA the monoclinic cell lies 25 to 28% of the way from the pure phase to the tetragonal phase, so its permittivity can be far from an undistorted one's."]}, "run_times": ["one phase's search with PET-MAD, and its r²SCAN+rVV10 relaxations in our DFT code, 3 runs (95 atoms): 795 to 1,087 s each on 4 vCPUs (AMD EPYC).", "one phase's search with PET-MAD, and its r²SCAN+rVV10 relaxations in our DFT code, 3 runs (95 atoms): 920 to 1,996 s each on 8 vCPUs (AMD EPYC).", "one phase's r²SCAN+rVV10 relaxations in our DFT code as a clamped film, with starts and steps from PET-MAD, 3 runs (95 atoms): 204 to 553 s each on 8 vCPUs (AMD EPYC 9755, Intel Xeon).", "r²SCAN+rVV10 relaxations and responses to fields and strains, for 3 phases, in our DFT code (95 atoms): 8,717 s on 8 vCPUs (AMD EPYC).", "the phases relaxed again in r²SCAN, in our DFT code, with steps from PET-MAD (95 atoms): 261 s on 8 vCPUs (AMD EPYC).", "r²SCAN relaxations and responses to fields and strains, for 3 phases, in our DFT code (95 atoms): 2,581 s on 16 vCPUs (Intel Xeon).", "the phases relaxed again in PBEsol, in our DFT code, with steps from PET-MAD (95 atoms): 633 s on 8 vCPUs (Intel Xeon).", "PBEsol relaxations and responses to fields and strains, for 3 phases, in our DFT code (95 atoms): 2,815 s on 16 vCPUs (Intel Xeon).", "the phases relaxed again in LDA, in our DFT code, with steps from PET-MAD (95 atoms): 242 s on 8 vCPUs (AMD EPYC).", "LDA relaxations and responses to fields and strains, for 3 phases, in our DFT code (95 atoms): 1,581 s on 16 vCPUs (Intel Xeon).", "HSE06 single points in our DFT code, with a search for lower electronic states (95 atoms): 1,159 s on 16 vCPUs (AMD EPYC)."]}